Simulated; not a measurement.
{"formula": "BaMnO3", "space_group": "R-3m", "property": "infrared spectrum", "method": {"name": "r²SCAN+U (U = 1.7 eV on Mn), from the harmonic vibrations at Γ and the Born charges, with those charges from Berry phases, and with the electronic permittivity in HSE06", "program": "dft", "known_error": "In our tests of r²SCAN on 200 measured infrared and Raman lines of 41 crystals, half of the frequencies were within 1.6% and nine in ten within 7%, soft ones worst, but no intensity was compared with a measurement; none of those tests was on a magnet."}, "notes": ["In our tests HSE06's electronic permittivity was 5% below the measured one in MnO, and 7 to 25% below PBEsol+U's in four oxides.", "By symmetry, the optical modes are 4A1g + 5Eg, seen in Raman spectra alone; 7A2u + 9Eu, seen in infrared spectra alone; and 2A1u + A2g, seen in neither.", "Only a few kinds of bond are examined in naming a mode's motion, so it may also stretch others.", "The lines are at their harmonic, transverse frequencies. Stability away from Γ wasn't calculated. Intensities are areas, averaged over directions and for a mole of the formula as it's written. A relative one has the largest as 100, and is null where symmetry forbids the line. Brackets give the direction of the field that is absorbed. Only the main shares of the kinetic energy are given.", "The remaining notes are on the crystal's structure and ground state.", "In our tests on oxides, the gap in r²SCAN with a U missed measured ones by 0.5 eV on average, and was about as often too wide as too narrow.", "r²SCAN+U can choose the wrong magnetic order, or give one to a crystal that really has none."], "caution": "Some of these results are doubtful; see the notes after them.", "structure": {"cell": {"a": 5.673, "c": 20.963}, "sites": [["Ba", "3a", 0, 0, 0], ["Ba", "6c", 0, 0, 0.2193], ["Mn", "3b", 0, 0, 0.5], ["Mn", "6c", 0, 0, 0.3813], ["O", "9e", 0.5, 0, 0], ["O", "18h", 0.1469, 0.8531, 0.5585]], "relaxed_in": "r²SCAN+U (U = 1.7 eV on Mn)", "starting_structure": "a calculated one from the Materials Project"}, "values": {"infrared_active_lines": 16, "strongest_line_cm-1": 345, "its_intensity_km_per_mol": 1160, "total_intensity_km_per_mol": 5317, "highest_polar_longitudinal_frequency_cm-1": 730, "lines": [{"frequency_cm-1": 88, "symmetry": "A2u (∥ c)", "relative_intensity": 2, "raman_active": false, "kinetic_energy": "Ba 83%"}, {"frequency_cm-1": 100, "symmetry": "A1g", "relative_intensity": null, "raman_active": true, "kinetic_energy": "Ba 99%"}, {"frequency_cm-1": 103, "symmetry": "Eu (⊥ c)", "relative_intensity": 0, "raman_active": false, "kinetic_energy": "Ba 77%, O 17%"}, {"frequency_cm-1": 110, "symmetry": "A2u (∥ c)", "relative_intensity": 9, "raman_active": false, "kinetic_energy": "Ba 59%, Mn 21%, O 20%"}, {"frequency_cm-1": 114, "symmetry": "Eg", "relative_intensity": null, "raman_active": true, "kinetic_energy": "Ba 98%"}, {"frequency_cm-1": 153, "symmetry": "Eu (⊥ c)", "relative_intensity": 30, "raman_active": false, "kinetic_energy": "Ba 44%, O 34%, Mn 22%"}, {"frequency_cm-1": 160, "symmetry": "Eu (⊥ c)", "relative_intensity": 3, "raman_active": false, "kinetic_energy": "O 59%, Ba 22%, Mn 19%"}, {"frequency_cm-1": 195, "symmetry": "A1u", "relative_intensity": null, "raman_active": false, "kinetic_energy": "O 100%"}, {"frequency_cm-1": 224, "symmetry": "A2g", "relative_intensity": null, "raman_active": false, "kinetic_energy": "O 100%"}, {"frequency_cm-1": 259, "symmetry": "Eg", "relative_intensity": null, "raman_active": true, "kinetic_energy": "O 54%, Mn 44%"}, {"frequency_cm-1": 263, "symmetry": "Eu (⊥ c)", "relative_intensity": 25, "raman_active": false, "kinetic_energy": "Mn 72%, O 28%"}, {"frequency_cm-1": 298, "symmetry": "A1u", "relative_intensity": null, "raman_active": false, "kinetic_energy": "O 100%"}, {"frequency_cm-1": 332, "symmetry": "Eu (⊥ c)", "relative_intensity": 12, "raman_active": false, "kinetic_energy": "O 91%"}, {"frequency_cm-1": 345, "symmetry": "A2u (∥ c)", "relative_intensity": 100, "raman_active": false, "kinetic_energy": "O 65%, Mn 35%"}, {"frequency_cm-1": 355, "symmetry": "A1g", "relative_intensity": null, "raman_active": true, "kinetic_energy": "Mn 78%, O 22%"}, {"frequency_cm-1": 382, "symmetry": "A2u (∥ c)", "relative_intensity": 68, "raman_active": false, "kinetic_energy": "O 59%, Mn 41%", "motion": "stretches Mn–O"}, {"frequency_cm-1": 420, "symmetry": "Eg", "relative_intensity": null, "raman_active": true, "kinetic_energy": "O 53%, Mn 47%"}, {"frequency_cm-1": 427, "symmetry": "Eu (⊥ c)", "relative_intensity": 2, "raman_active": false, "kinetic_energy": "O 100%", "motion": "stretches Mn–O"}, {"frequency_cm-1": 433, "symmetry": "Eu (⊥ c)", "relative_intensity": 22, "raman_active": false, "kinetic_energy": "O 85%"}, {"frequency_cm-1": 435, "symmetry": "Eg", "relative_intensity": null, "raman_active": true, "kinetic_energy": "O 99%", "motion": "stretches Mn–O"}, {"frequency_cm-1": 441, "symmetry": "A2u (∥ c)", "relative_intensity": 29, "raman_active": false, "kinetic_energy": "O 57%, Mn 43%"}, {"frequency_cm-1": 517, "symmetry": "Eu (⊥ c)", "relative_intensity": 95, "raman_active": false, "kinetic_energy": "O 95%", "motion": "stretches Mn–O"}, {"frequency_cm-1": 548, "symmetry": "Eg", "relative_intensity": null, "raman_active": true, "kinetic_energy": "O 93%", "motion": "stretches Mn–O"}, {"frequency_cm-1": 572, "symmetry": "Eu (⊥ c)", "relative_intensity": 50, "raman_active": false, "kinetic_energy": "O 71%, Mn 29%", "motion": "stretches Mn–O"}, {"frequency_cm-1": 586, "symmetry": "A1g", "relative_intensity": null, "raman_active": true, "kinetic_energy": "O 78%, Mn 22%", "motion": "stretches Mn–O"}, {"frequency_cm-1": 631, "symmetry": "A2u (∥ c)", "relative_intensity": 7, "raman_active": false, "kinetic_energy": "O 86%", "motion": "stretches Mn–O"}, {"frequency_cm-1": 660, "symmetry": "A1g", "relative_intensity": null, "raman_active": true, "kinetic_energy": "O 100%", "motion": "stretches Mn–O"}, {"frequency_cm-1": 704, "symmetry": "A2u (∥ c)", "relative_intensity": 4, "raman_active": false, "kinetic_energy": "O 86%", "motion": "stretches Mn–O"}]}, "ground_state": {"method": "r²SCAN+U", "program": "dft", "energy_above_hull_meV_per_atom": 0, "magnetic_order": "antiferromagnetic"}, "notes_on_the_results": {"notes": ["The second strongest line, at 517 cm⁻¹, is 95% as strong as the strongest, so a small error could make them change places.", "The Born charges, as means over directions and each element's atoms, are 2.96 for Ba, 4.25 for Mn and −2.40 for O. A line's dipole needn't follow from the mean Born charges, since their principal values run from 1.67 to 6.80 for Mn and from −5.43 to −1.31 for O."]}, "run_times": {"this_property": ["r²SCAN+U finite-difference Γ-point phonons with their ground state (30 atoms, 49 k-points, spin-polarised): 20 min on 16 vCPUs (AMD EPYC).", "r²SCAN+U single point with Berry-phase polarisation, 13 runs (30 atoms, 5×5×5 k-mesh, spin-polarised): 2.0 to 6.7 min each on 16 vCPUs (AMD EPYC), summing to 56 min.", "HSE06 single point (30 atoms, 16 k-points, spin-polarised): 29 s on 16 vCPUs (AMD EPYC).", "HSE06 DFPT permittivity and Born charges with their ground state (30 atoms, 16 k-points, spin-polarised): 20 min on 32 vCPUs (AMD EPYC).", "Together these used 31 vCPU-hours."]}}